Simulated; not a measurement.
{"formula": "NaBaBO3", "space_group": "C2/m", "property": "electric field gradients and quadrupole couplings", "method": {"name": "r²SCAN", "program": "dft", "known_error": "In our tests on 74 crystals, 83 quadrupole couplings of various elements lay typically 10% from the measured ones, and within 25% four times in five, though small ones can be far off."}, "notes": ["The gradients are for atoms at rest. Vzz is the tensor's principal value of largest size. A coupling is the size of eQVzz/h, for the isotope's tabulated quadrupole moment Q (Stone, IAEA, INDC(NDS)-0833, 2021). A site's number counts its element's sites in the structure's order.", "The remaining notes are on the crystal's structure and ground state.", "The gap in r²SCAN is typically 20 to 30% too narrow, by our tests."], "values": {"sites": {"Na1": {"Vzz_1e21_V_per_m2": -0.58, "asymmetry": 0.52, "isotope": "23Na", "quadrupole_coupling_size_MHz": 1.45, "highest_NQR_line_MHz": 0.755}, "Na2": {"Vzz_1e21_V_per_m2": 0.88, "asymmetry": 0.7, "isotope": "23Na", "quadrupole_coupling_size_MHz": 2.22, "highest_NQR_line_MHz": 1.2}, "Ba": {"Vzz_1e21_V_per_m2": 14.7, "asymmetry": 0.15, "isotope": "137Ba", "quadrupole_coupling_size_MHz": 84.2, "highest_NQR_line_MHz": 42.2}, "B": {"Vzz_1e21_V_per_m2": 2.63, "asymmetry": 0.0, "Vzz_axis": "at 90° to its shortest bond (to O)", "isotope": "11B", "quadrupole_coupling_size_MHz": 2.58, "highest_NQR_line_MHz": 1.29}, "O1": {"Vzz_1e21_V_per_m2": -5.97, "asymmetry": 0.57, "isotope": "17O", "quadrupole_coupling_size_MHz": 3.7, "highest_NQR_line_MHz": 1.05}, "O2": {"Vzz_1e21_V_per_m2": -6.6, "asymmetry": 0.29, "isotope": "17O", "quadrupole_coupling_size_MHz": 4.09, "highest_NQR_line_MHz": 1.21}}}, "structure": {"cell": {"a": 9.569, "b": 5.561, "c": 6.155, "beta": 99.03}, "sites": [["Na", "2a", 0, 0, 0], ["Na", "2c", 0, 0, 0.5], ["Ba", "4i", 0.3336, 0, 0.2571], ["B", "4i", 0.332, 0, 0.7485], ["O", "4i", 0.2016, 0, 0.8198], ["O", "8j", 0.1024, 0.2857, 0.2896]], "relaxed_in": "r²SCAN", "starting_structure": "a measured one from the Crystallography Open Database"}, "ground_state": {"method": "r²SCAN", "program": "dft", "energy_above_hull_meV_per_atom": 0, "magnetic_order": "none"}, "notes_on_the_results": {"notes": ["By Löwdin's projections, B's p orbital along the axis of Vzz holds 0.59 electrons, and the two across it 0.65 each on average. These counts move charge from anions to cations, so they compare only between sites with like neighbours, and to about 0.03 electron. In our tests an imbalance of under 0.2 electron followed the gradient poorly."]}, "run_times": {"this_property": ["r²SCAN single point with electric field gradients (12 atoms, 245 k-points): 10 s on 4 vCPUs (AMD EPYC).", "r²SCAN single point (12 atoms, 245 k-points): 12 s on 4 vCPUs (AMD EPYC).", "Together these used 88 vCPU-seconds."]}}